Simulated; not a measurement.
{"formula": "C23H28N2O5", "space_group": "C2", "property": "orbital make-up of the electronic states", "method": {"name": "r²SCAN+rVV10, with Löwdin's projections of the states", "program": "our DFT code", "known_error": "In our tests on 61 crystals, our DFT code and VASP agreed within 0.05 eV on a centre and 1 point on a share nine times in ten, but another choice of orbitals often changes a share by 10 to 60% of itself, and typically moves a centre by 0.1 eV, or by 0.3 for an early metal's d and 0.7 for a metal's p."}, "notes": ["Our DFT code projects the states on free atoms' orbitals, made orthogonal by Löwdin's method, and our own script averages over energy, so counts and shares are approximate.", "A shell's centre is the mean energy of the middle 80% of its filled states, over all its element's atoms, and its marks are the means around their 10% and 90% points. Its count includes its share of the bonds, so a formally empty shell has one too.", "Energies are from the valence-band top, and states are counted down to −12 eV. A shell may have gaps between its marks, so its centre is a mean and needn't be a level. Weight in a distant band can pull a mark far out, and the centre too.", "The shares of the highest filled and the lowest empty state are means over any states that are degenerate with them. Those within 0.3 eV can differ, since a flatter band nearby can outweigh that state.", "The rest of the states lies in shells that aren't named, such as most elements' outer s, or in no orbital, as between the atoms.", "The remaining notes are on the crystal's structure and ground state.", "In a crystal of molecules, the gap in r²SCAN+rVV10 was typically 35 to 45% narrower than by G₀W₀ in our tests."], "caution": "Some of these results are doubtful; see the notes after them.", "values": {"filled_shells": {"C 2p": {"electrons_per_atom": 2.8, "centre_eV": -4.78, "lower_mark_eV": -9.1, "upper_mark_eV": -1.3}, "H 1s": {"electrons_per_atom": 0.7, "centre_eV": -5.43, "lower_mark_eV": -10.0, "upper_mark_eV": -2.6}, "O 2p": {"electrons_per_atom": 4.5, "centre_eV": -3.79, "lower_mark_eV": -8.1, "upper_mark_eV": -1.0}, "N 2p": {"electrons_per_atom": 3.9, "centre_eV": -5.01, "lower_mark_eV": -9.8, "upper_mark_eV": -0.2}}, "shares_within_0.3_eV_of_the_valence_band_top_percent": {"N 2p": 50, "C 2p": 42, "H 1s": 4, "O 2p": 2, "the rest": 2}, "shares_within_0.3_eV_of_the_conduction_band_bottom_percent": {"C 2p": 89, "H 1s": 1, "O 2p": 1, "the rest": 9}, "shares_of_the_highest_filled_state_percent": {"C 2p": 49, "N 2p": 44, "H 1s": 4, "O 2p": 1, "the rest": 2}, "shares_of_the_lowest_empty_state_percent": {"C 2p": 89, "H 1s": 1, "O 2p": 1, "the rest": 9}}, "structure": {"cell": {"a": 19.354, "b": 4.746, "c": 13.66, "beta": 125.07}, "sites": [["C", "2a", 0, 0, 0], ["C", "4c", 0.0035, 0.8946, 0.2312], ["C", "4c", 0.039, 0.1976, 0.4052], ["C", "4c", 0.0559, 0.1166, 0.3226], ["C", "4c", 0.066, 0.0106, 0.8939], ["C", "4c", 0.0873, 0.4034, 0.4905], ["C", "4c", 0.1274, 0.2029, 0.8919], ["C", "4c", 0.1225, 0.2476, 0.3275], ["C", "4c", 0.1533, 0.5316, 0.4943], ["C", "4c", 0.1706, 0.4542, 0.4125], ["C", "4c", 0.2159, 0.2646, 0.8277], ["C", "4c", 0.252, 0.0885, 0.7758], ["H", "4c", 0.0121, 0.0942, 0.5974], ["H", "4c", 0.0267, 0.7606, 0.7387], ["H", "4c", 0.0331, 0.3665, 0.9558], ["H", "4c", 0.0431, 0.759, 0.218], ["H", "4c", 0.0738, 0.4636, 0.5544], ["H", "4c", 0.1019, 0.8261, 0.9468], ["H", "4c", 0.1368, 0.1857, 0.2644], ["H", "4c", 0.1912, 0.6915, 0.5607], ["H", "4c", 0.1826, 0.4513, 0.7739], ["H", "4c", 0.2025, 0.0217, 0.685], ["H", "4c", 0.2221, 0.5562, 0.4158], ["H", "4c", 0.2019, 0.713, 0.2276], ["H", "4c", 0.2155, 0.4049, 0.1679], ["H", "4c", 0.236, 0.8325, 0.0814], ["O", "2a", 0, 0.7374, 0], ["O", "4c", 0.1498, 0.4306, 0.9408], ["O", "4c", 0.1555, 0.0913, 0.8313], ["N", "4c", 0.0335, 0.1526, 0.9526]], "relaxed_in": "r²SCAN+rVV10", "starting_structure": "a measured one from the Crystallography Open Database"}, "ground_state": {"method": "r²SCAN+rVV10", "program": "our DFT code", "energy_above_hull_meV_per_atom": 148, "magnetic_order": "none"}, "notes_on_the_results": {"notes": ["What a shell has below the lowest energy that is counted, as in the 2s bands of N, O and F, is left out, so its count can be short. That limit may run through a band here, so the marks and centres of H 1s may depend on it.", "The remaining notes are on the crystal's structure and ground state.", "Its volume ends 9% smaller than in the measured structure from which it began. The calculation leaves out thermal and zero-point expansion."]}, "run_times": {"this_property": ["Our DFT code, r²SCAN+rVV10 single point with density of states (58 atoms, 6×6×6 k-mesh, 13×13×13 k-mesh for the density of states): 11 min on 16 vCPUs (AMD EPYC)."]}}